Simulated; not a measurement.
{"film": "amorphous In–Ga–Zn oxide (In:Ga:Zn = 1:1:4)", "defect": "an oxygen vacancy", "method": "Plane-wave PAW DFT in VASP 6.6.1, with the potentials In_d, Ga_d_GW, Zn, O and H, at 450 eV, in a periodic amorphous cell of about 72 metal atoms, made self-consistent at the one k-point (¼, ¼, ¼). Each run begins with a rough one in PBEsol, which in a charged cell gives a BRMIX warning, as it starts from neutral atoms. Every run is a single point at a structure that r²SCAN relaxed in our DFT code, in a cell that a learned potential had quenched. A defect's structure is a minimum from a search about one site. It needn't be the lowest there, nor its charge the stable one. The cell has one defect for about 100 O, and a uniform background cancels any charge. Its O are matched to the perfect film's by the least movement, which also names any vacant site, and a distance from the defect is from the nearest of that site and its H. The O K edge is the absorption of X-rays by one O's 1s electron, in the dipole approximation, as the mean of three polarisations. The cell is made self-consistent, without spin, with a whole 1s electron or half of one taken from that O and from the cell, in the meta-GGA r²SCAN or LAK. With that density held, the empty levels are found at four special k-points. A line's energy is its level, plus the cost in total energy of the whole hole in the same functional, plus one constant for each method, which puts crystalline ZnO's highest peak at 537.6 eV, the median of seven published spectra, which span 1.1 eV. Lines are Gaussians, 1 eV wide at half height, and there are no vibrations or excitations of a second electron. Everything is for 528 to 548 eV. The edge is where the cross-section first reaches 0.25 Mb, the mean energy is weighted by it, and a peak is a maximum that stands out by 3% of the highest. An initial-state shift is the depth of r²SCAN's 1s level with no hole, less the mean in the perfect cell. For that, the levels of the half of the atoms that lie furthest from the defect are aligned with the perfect cell's. The O is the hydroxyl's, or at a vacancy the one within 4 Å whose level the vacancy changes most, up or down. It's compared with the O at the same site of the perfect film. A film's spectrum would be the mean over all its O. In, Ga and Zn count as bonded to O within 2.65, 2.35 and 2.5 Å, and to H within 2.45, 2.2 and 2.25, and H to O within 1.3.", "film's_making": "The film is modelled by 6 cubic, periodic and stoichiometric cells of 156 atoms, with no surface and no hydrogen of their own. A learned potential cooled each from a melt, at 10 K/ps from 1,900 to 700 K, at no pressure. 2 more of this film's cells were dropped for beginning to crystallise. r²SCAN relaxed the cells to zero pressure, though a cube keeps a shear stress of about 1 GPa, and aged them: it put a vacancy (neutral, and +2) or a proton at each O, or a hydride beside each metal atom, relaxed, undid that and relaxed again, and kept any form that was over 0.04 eV lower with no O–O or metal–metal bond. A wider search can still find lower ones. A sputtered or ALD film isn't made so, and its structure may differ.", "known_errors": "At three sites in r²SCAN with a whole hole, a 3×3×3 mesh in place of the four k-points changed the cross-section by 1% on average, and moved the edge and peaks by at most 0.1 eV, though a faint peak can come or go. No larger cell was tried, and no second code has repeated a spectrum.", "lab_check": "Six measured peaks of crystalline β-Ga₂O₃, In₂O₃ and Mg(OH)₂ were compared with our nearest ones. On the scale that we had fixed beforehand, from the highest peaks of ZnO and MgO, r²SCAN's with a whole hole were 1.0 eV off on average, or 30% of the peaks' spacing, which misses our bar of 15%. That matched different peaks of MgO, so after seeing the spectra we set the scale here on ZnO alone. On it the miss is 0.5 eV (15%) with a whole hole in either functional, which is no fresh test. Half a hole does as well on the oxides, but gives no separate first peak in the hydroxide. The heights weren't checked, and we found no measured spectrum of a film like these or of a defect.", "series": "O K edges: oxygen vacancies in amorphous In–Ga–Zn oxide (In:Ga:Zn = 1:1:4)", "cell": {"name": "cell 1, site 80", "atoms_with_no_defect": "In12 Ga12 Zn48 O84", "side_Å": 12.49, "film's_density_g/cm³": 5.7}, "charge": "0", "metals_about_the_vacant_site_in_the_perfect_film": "InGaZn", "atoms_within_4_Å_of_the_defect_or_described_below,_by_their_numbers_in_this_cell,_xyz_in_Å": "the vacant site: 0.00 0.00 0.00; In 7: -0.86 0.80 1.52; Zn 48: 0.94 0.41 -1.69; Ga 22: 0.25 -1.95 0.43; O 81: 0.45 -1.58 -1.38; O 100: -0.77 -1.56 2.03; O 121: 1.40 2.28 -1.27; O 79: 1.88 -1.91 1.29; O 109: 2.08 1.69 1.51; O 142: -0.33 0.35 -3.16; Zn 52: -0.31 3.15 -0.66; Zn 59: 2.74 -0.15 1.81; O 139: -2.92 0.12 1.54; O 85: -1.41 2.86 0.97; O 136: 2.62 -0.17 -2.56; O 134: -1.84 2.66 -1.76; O 133: -3.23 -1.52 -1.07; Ga 13: 2.77 2.53 0.01; In 3: -0.60 -1.74 -3.29; Zn 35: 2.26 -2.07 -2.32; O 97: 0.21 -3.82 0.36; Ga 16: -1.72 1.52 -3.15", "about_this_form": ["In r²SCAN this form's highest filled level lies over the conduction edge or within 0.3 eV of it, so in a larger cell the band may take its electrons."], "O": "atom 81", "is": "the most changed O within 4 Å", "neighbours_(and_how_many_O_each_metal_has)": "Ga at 1.86 Å (4 O), Zn at 2.07 Å (4 O), Zn at 2.09 Å (4 O), In at 2.19 Å (5 O)", "from_the_defect_Å": 2.15, "in_the_perfect_film": "Ga at 1.94 Å (5 O), Zn at 2.00 Å (4 O), Zn at 2.11 Å (5 O), In at 2.11 Å (5 O)", "moved_from_there_Å": 0.62, "initial-state_shift_in_r²SCAN_eV": 0.73, "of_which_the_change_from_the_perfect_film_eV": 0.7, "absorption_in_the_perfect_film": {"cross-section_in_Mb_at_every_0.5_eV_from_528_eV": {"r²SCAN, whole hole": "0.00 0.00 0.00 0.00 0.00 0.01 0.05 0.13 0.26 0.40 0.54 0.67 0.81 0.90 0.90 0.98 0.96 0.78 0.66 0.72 0.81 0.78 0.70 0.64 0.64 0.63 0.61 0.60 0.53 0.45 0.40 0.39 0.39 0.36 0.33 0.33 0.32 0.33 0.34 0.34 0.34", "r²SCAN, half a hole": "0.00 0.00 0.00 0.00 0.01 0.03 0.10 0.20 0.31 0.40 0.48 0.60 0.76 0.84 0.92 1.06 1.02 0.87 0.83 0.86 0.91 0.94 0.87 0.80 0.78 0.77 0.79 0.77 0.69 0.60 0.55 0.53 0.48 0.43 0.40 0.38 0.39 0.40 0.38 0.37 0.39", "LAK, whole hole": "0.00 0.00 0.00 0.00 0.00 0.02 0.06 0.15 0.28 0.43 0.56 0.68 0.80 0.83 0.83 0.93 0.90 0.73 0.63 0.69 0.78 0.75 0.67 0.62 0.61 0.60 0.58 0.57 0.51 0.44 0.40 0.38 0.38 0.35 0.34 0.33 0.31 0.32 0.34 0.34 0.34"}, "peaks_in_eV_(and_Mb)": {"r²SCAN, whole hole": "535.7 (1.00), 538.1 (0.81)", "r²SCAN, half a hole": "535.6 (1.07), 538.4 (0.94)", "LAK, whole hole": "535.7 (0.95), 538.1 (0.79)"}, "edge_eV": {"r²SCAN, whole hole": 531.97, "r²SCAN, half a hole": 531.73, "LAK, whole hole": 531.89}, "mean_energy_eV": {"r²SCAN, whole hole": 538.72, "r²SCAN, half a hole": 539.0, "LAK, whole hole": 538.7}}, "absorption_with_the_defect": {"cross-section_in_Mb_at_every_0.5_eV_from_528_eV": {"r²SCAN, whole hole": "0.00 0.00 0.00 0.00 0.00 0.00 0.04 0.16 0.31 0.51 0.86 1.08 1.05 1.02 0.83 0.63 0.63 0.60 0.55 0.56 0.61 0.62 0.59 0.58 0.55 0.53 0.54 0.59 0.63 0.63 0.58 0.53 0.47 0.42 0.41 0.39 0.35 0.32 0.33 0.35 0.35", "r²SCAN, half a hole": "0.00 0.00 0.00 0.00 0.00 0.04 0.13 0.25 0.35 0.60 0.93 1.03 1.12 1.14 0.92 0.84 0.77 0.68 0.65 0.65 0.66 0.69 0.72 0.70 0.64 0.63 0.67 0.74 0.79 0.76 0.70 0.64 0.57 0.54 0.50 0.44 0.40 0.40 0.41 0.41 0.37", "LAK, whole hole": "0.00 0.00 0.00 0.00 0.00 0.01 0.07 0.21 0.34 0.56 0.91 1.05 1.01 0.94 0.71 0.59 0.60 0.56 0.52 0.54 0.59 0.59 0.56 0.56 0.53 0.50 0.52 0.56 0.61 0.62 0.58 0.51 0.46 0.42 0.40 0.38 0.35 0.32 0.33 0.36 0.35"}, "peaks_in_eV_(and_Mb)": {"r²SCAN, whole hole": "533.6 (1.09), 538.3 (0.62), 542.3 (0.64)", "r²SCAN, half a hole": "534.3 (1.17), 539.1 (0.72), 542.0 (0.79)", "LAK, whole hole": "533.5 (1.05), 538.2 (0.60), 542.4 (0.62)"}, "edge_eV": {"r²SCAN, whole hole": 531.79, "r²SCAN, half a hole": 531.5, "LAK, whole hole": 531.66}, "mean_energy_eV": {"r²SCAN, whole hole": 538.74, "r²SCAN, half a hole": 538.84, "LAK, whole hole": 538.72}}, "change_from_the_perfect_film_eV": {"edge": {"r²SCAN, whole hole": -0.18, "r²SCAN, half a hole": -0.23, "LAK, whole hole": -0.24}, "mean energy": {"r²SCAN, whole hole": 0.02, "r²SCAN, half a hole": -0.15, "LAK, whole hole": 0.02}}, "run_times": ["r²SCAN ground state, with core levels and field gradients, in VASP, 2 runs (155 to 156 atoms): 670 to 739 s each on 16 vCPUs (AMD EPYC).", "r²SCAN single point with a core hole, and its absorption at that density, in VASP, 2 runs (155 to 156 atoms): 1,685 to 2,147 s each on 16 vCPUs (AMD EPYC, Intel Xeon).", "r²SCAN single point with half a core hole, and its absorption at that density, in VASP, 2 runs (155 to 156 atoms): 1,379 to 1,954 s each on 16 vCPUs (AMD EPYC, Intel Xeon).", "LAK single point with a core hole, and its absorption at that density, in VASP, 2 runs (155 to 156 atoms): 1,724 to 2,560 s each on 16 vCPUs (AMD EPYC, Intel Xeon).", "LAK ground state, with core levels and field gradients, in VASP, 2 runs (155 to 156 atoms): 479 to 659 s each on 16 vCPUs (AMD EPYC, Intel Xeon)."]}